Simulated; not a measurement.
{"formula": "CaLa4Si3O13", "space_group": "P6_3", "property": "surface energy and band edges", "of": {"face": "(0 0 0 1)", "terminations": ["La (out of CaLa), with 3 O at 0.42 Å beneath it as cut", "Ca (out of CaLa), with 3 O at 0.60 Å beneath it as cut"]}, "method": {"name": "r²SCAN on a slab", "program": "dft"}, "notes": ["The cut shares one plane's atoms unevenly between the two sides, and a face that ends in a whole plane can have very different values.", "The cut breaks 11.2 La–O (2.44 to 2.52 Å) and 3.7 Ca–O (2.37 Å) bonds per nm², for the two new faces together.", "The slab's two sides differ, so its energy and stress are their means, and any pair of numbers is in the order of the terminations.", "The slab is bare and stoichiometric. A learned potential (PET-OMat) chose its cut.", "The remaining notes are on the crystal's structure and ground state.", "The gap in r²SCAN is typically 20 to 30% too narrow, by our tests."], "caution": "Some of these results are doubtful; see the notes after them.", "structure": {"cell": {"a": 9.653, "c": 7.143}, "sites": [["Ca", "2b", "1/3", "2/3", 0.0074], ["La", "2b", "1/3", "2/3", 0.5063], ["La", "6c", 0.0141, 0.769, 0.2539], ["Si", "6c", 0.0301, 0.6268, 0.7524], ["O", "2a", 0, 0, 0.212], ["O", "6c", 0.0713, 0.7541, 0.9237], ["O", "6c", 0.1023, 0.7379, 0.5648], ["O", "6c", 0.1285, 0.5314, 0.7724], ["O", "6c", 0.1619, 0.4906, 0.2421]], "relaxed_in": "r²SCAN", "starting_structure": "a calculated one from the Materials Project", "slab": {"atoms": 126, "thickness_A": 21.4, "surface_cell": {"a": 9.65, "b": 9.65, "gamma": 120.0}}}, "values": {"mean_surface_energy_J_per_m2": null, "ionisation_energy_eV": null, "electron_affinity_eV": null}, "ground_state": {"method": "r²SCAN", "program": "dft", "energy_above_hull_meV_per_atom": 0, "magnetic_order": "none"}, "notes_on_the_results": {"notes": ["As cut, the slab has an electric field inside, from a polar cut or from charge that passes between its sides, and it wasn't relaxed. Another termination of this face needn't have one. Such a field tilts a slab's levels, and makes its energy depend on its thickness. So its figures are unreliable, and none is given as a value."], "on_the_method": {"known_error": "None applies, since it gives no value."}}, "run_times": {"this_property": ["The learned potential PET-OMat, first guess at the structure, which DFT may not use (42 atoms): 11 s on 4 vCPUs (AMD EPYC).", "The learned potential PET-OMat, screening and relaxations of candidate slabs, 6 runs: from 2.8 min (at most 128 atoms, 1 face) to 14 min (at most 200 atoms, 6 faces) on 16 vCPUs, summing to 40 min.", "r²SCAN single point, 8 runs: from 16 s (84 atoms, 4 k-points, cell with vacuum) to 5.0 min (42 atoms, 448 k-points) on 16 vCPUs, summing to 17 min.", "r²SCAN single point, 3 runs (42 atoms): from 29 s (30 k-points) to 40 s (28 k-points) on 4 vCPUs, summing to 1.7 min.", "r²SCAN single point (210 atoms, 32 k-points, cell with vacuum): 9.2 min on 32 vCPUs (AMD EPYC).", "r²SCAN single point, 2 runs (42 atoms): 33 s (36 k-points) and 49 s (30 k-points) on 4 vCPUs (Intel Xeon).", "r²SCAN relaxation in a fixed cell, 2 runs (6 k-points, cell with vacuum): 37 s (84 atoms, 6 steps) and 4.1 min (126 atoms, 7 steps) on 16 vCPUs.", "r²SCAN single point with band energies (126 atoms, 9 k-points, bands at 14 k-points, cell with vacuum): 3.1 min on 16 vCPUs (AMD EPYC).", "r²SCAN single point with band energies, 2 runs (42 atoms, bands at 1 k-point): 15 s (12 k-points) and 23 s (3×3×3 k-mesh) on 4 vCPUs (AMD EPYC).", "HSE06 single point with band energies (42 atoms, 12 k-points, bands at 1 k-point): 32 s on 16 vCPUs (AMD EPYC).", "HSE06 single point (84 atoms, 4 k-points, cell with vacuum): 89 s on 16 vCPUs (AMD EPYC).", "Together these used 23 vCPU-hours.", "These runs were for 5 cuts of its faces together."]}}